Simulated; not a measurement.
{"formula": "Ag6Mo10O33", "space_group": "P-1", "property": "the electronic and static permittivities, Born charges and optical vibrations at Γ", "method": {"name": "the dielectric response, starting from the crystal as relaxed in PBE", "program": "our DFT code", "run_in": "PBE", "as_run": ["Our DFT code calculated the response to a field and the vibrations at Γ by perturbation theory in PBE, for the relaxed crystal."], "by_quantity": ["birefringence: PBE, of the electrons alone, at long wavelengths; in size", "refractive index: PBE, of the electrons alone, at long wavelengths"], "in_general": "Perturbation theory gives the electronic permittivity and, except in most magnets, the Born charges. Where it can't take the ground state's functional, another stands in. Harmonic vibrations give the ions' part. Against measurements, r²SCAN's electronic permittivity was typically 5% off (HSE06's 2%), at worst 31% high or 66% low, and the top frequency 3%. Across 120 crystals, r²SCAN's static permittivity was typically 4% off below 20, and 21% above. Our DFT code gives the electrons' response and force constants. A repeat uses VASP. Our own scripts take slopes where runs give only forces or Berry phases, impose symmetry and sum rules, find the modes, and apply Gonze and Lee's formulas."}, "notes": ["Our DFT code calculated the response to a field and the vibrations at Γ by perturbation theory in PBE, for the relaxed crystal."], "structure": {"cell": {"a": 7.571, "b": 9.036, "c": 11.734, "alpha": 73.57, "beta": 75.67, "gamma": 72.33}, "sites": [["Ag", "2i", 0.2298, 0.3941, 0.1693], ["Ag", "2i", 0.3496, 0.0056, 0.2463], ["Ag", "2i", 0.5368, 0.3754, 0.7021], ["Mo", "2i", 0.0656, 0.78, 0.5378], ["Mo", "2i", 0.1591, 0.1969, 0.9386], ["Mo", "2i", 0.1801, -0.0019, 0.6832], ["Mo", "2i", 0.278, 0.8139, 1.0026], ["Mo", "2i", 0.4342, 0.2189, 0.4593], ["O", "1a", 0, 0, 0], ["O", "2i", 0.0364, -0.002, 0.3783], ["O", "2i", 0.014, 0.6537, 0.6758], ["O", "2i", 0.1099, 0.1618, 0.7472], ["O", "2i", 0.0996, 0.6843, 0.0576], ["O", "2i", 0.192, 0.1919, 0.0815], ["O", "2i", 0.1798, 0.6576, 0.4391], ["O", "2i", 0.1959, 0.1664, 0.4927], ["O", "2i", 0.1968, 0.8403, 0.8079], ["O", "2i", 0.2695, 0.3391, 0.8439], ["O", "2i", 0.2872, 0.8296, 0.556], ["O", "2i", 0.3143, 0.8186, 0.1425], ["O", "2i", 0.3483, 0.0071, 0.909], ["O", "2i", 0.3987, 0.3266, 0.5665], ["O", "2i", 0.4076, 0.3633, 0.326], ["O", "2i", 0.4497, -0.0108, 0.6219], ["O", "2i", 0.4762, 0.6789, 0.9495]], "relaxed_in": "PBE", "starting_structure": "a calculated one from the Materials Project"}, "values": {"electronic_permittivity": 4.94, "static_permittivity": 17.1, "refractive_index": 2.223, "birefringence": 0.349, "lowest_optical_vibration_at_Γ_in_cm⁻¹": 30, "highest_vibration_at_Γ_without_the_longitudinal_shift_in_cm⁻¹": 936, "highest_vibration_at_Γ_with_the_longitudinal_shift_in_cm⁻¹": 936}, "notes_on_the_results": {"notes": ["Electronic permittivity ε∞, with the ions held: principal values of 4.07, 5.17 and 5.59, with a mean of 4.94. Well below the gap and above the vibrations, the mean gives a refractive index of 2.223, and the birefringence is 0.349.", "Born charges in e, as means over directions, with their range over an element's sites: Ag +1.30 to +1.44, Mo +4.34 to +5.55, O −2.85 to −1.22.", "Static permittivity, with the ions free and the cell held: principal values of 11.4, 14.8 and 25.1, with a mean of 17.1. Of the 12.2 that the ions add to the mean, 1.84 comes from the vibration at 188 cm⁻¹ (kinetic energy 56% O and 42% Mo), 1.69 from that at 76 cm⁻¹ (44% Ag, 31% Mo and 25% O) and 1.06 from that at 78 cm⁻¹ (49% Ag, 30% Mo and 21% O). The lowest vibration that adds 0.1 or more is at 34 cm⁻¹ (80% Ag and 13% Mo), and adds 0.59. The polar vibrations' mean frequency, weighted by what each adds and taken over inverse squares, is 77 cm⁻¹.", "Optical vibrations at Γ, without the longitudinal shift, run from 30 to 936 cm⁻¹, and number 144. The lowest one's kinetic energy is 68% Ag and 23% Mo, and the highest one's 89% O and 11% Mo. With the field that a long polar wave brings, the polar vibrations reach 933 cm⁻¹ at most, so the highest frequency is still the 936 of one that isn't polar."]}, "run_times": {"this_calculation": ["Our DFT code, PBE DFPT Γ-point phonons, permittivity and Born charges with their ground state (49 atoms, 24 k-points, 64-point k-mesh for the field's response in a reduced basis): 3.7 h on 16 vCPUs (Intel Xeon)."]}}